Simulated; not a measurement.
{"step": "CH2NH* → CHNH* + H*", "face": "Ir(111)", "about": "Part of a network of reactions for the thermal atomic layer deposition of Ir on itself. The slab was cut from the crystal at rev-vdW-DF2's lattice (a = 3.859 Å), and is 11.1 Å thick, with its lowest 67% of atoms held. In rev-vdW-DF2's tests of this slab with Cl, CO and an adatom, a finer k-mesh than the energies' moved an energy of adsorption by up to 0.02 eV (1.0%), a wider cell (where the site was the same) by 0.05 eV (2.3%), and more held layers by 0.06 eV (2.9%), where the percentages are of those energies' mean size.", "method": "Plane-wave PAW DFT in our DFT code. rev-vdW-DF2 made the structures and vibrations, from starts that learned potentials proposed, and r²SCAN+rVV10, optB88-vdW and RPBE are single points on those structures. optB88-vdW is close kin to rev-vdW-DF2, so their agreement shows little, and RPBE has no dispersion, so it binds large fragments too weakly. A star marks what is adsorbed. Each fragment is alone in its cell on a clean face, where a film that grows is crowded and rough. Energies are electronic, with no zero-point energy unless they say so. The slab is Ir96, with its lowest 64 atoms held, in a cell of 1.03 nm² by 27.5 Å, with a dipole correction. Its k-mesh is 2×2 shifted for structures and 3×3 shifted for energies, which are extrapolated from a Gaussian smearing of 0.2 eV. Each energy had a search for lower electronic states. rev-vdW-DF2's also tested for a magnet, and the other methods have spin only where it found one. Wavenumbers are with the slab held still, so by the reduced mass the stretch of a bond to one of its atoms is too low, by up to about half where that atom is much the lighter. Reactants and products are each at their lowest found, and apart, from runs that aren't among those timed here. Free molecules and solids were relaxed in rev-vdW-DF2 too, in cells and meshes of their own, and each method has one cutoff for them and the slab. Atoms count as bonded within 1.22 times the sum of their covalent radii plus 0.1 Å, and hollows of different stacking aren't told apart.", "search": "The learned potential PET-MAD began 18 scans and 40 guesses with the bonds half made, and refined the lowest, which it also tried at 24 other places. Another learned potential climbed from 32 copies of the lowest tops. DFT tried 4 of the lowest paths, and a lower one may exist. Moves between sites and conformers are taken to be faster than the step. One calculator jumped between all these structures, which is the likely cause of any warning on its trajectory's energy.", "known_errors": ["Against 15 barriers of small molecules on Ru, Rh, Ir and NiAl, derived from measurements (three are those of functionals that match molecular beams, one of them RPBE), the mean absolute error was 0.41 eV (46% of the mean size) in rev-vdW-DF2, 0.50 (55%) in r²SCAN+rVV10, 0.35 (39%) in optB88-vdW and 0.16 (18%) in RPBE. On average rev-vdW-DF2 put the 7 from the gas 0.56 eV (77%) too low, the 5 splittings on the surface 0.29 eV (31%) too low and the 3 recombinations 0.28 eV (22%) too high. In rev-vdW-DF2, 29 differences between them of over 0.2 eV (0.87 on average) were 58% off, and 86% had the right sign. So rev-vdW-DF2 missed our pass mark (0.2 eV and 25%, with differences under 50% off and 85% right in sign). RPBE met it. Trends between faces are barely tested. No measured case had a halogen, a precursor or a large ligand, or was on Mo or a silicide.", "A random 162 steps were searched again on PET-MAD alone, about three times as hard and from another seed. In rev-vdW-DF2 its top was over 0.1 eV lower (about 14% of a typical barrier) in 24, and that much higher in 11. Only 10 of the lower ones were converged saddles that lead to the products, and those were at most 0.5 eV lower.", "As a test of the program alone, VASP made r²SCAN+rVV10 single points on the same structures for 1099 steps of smaller fragments without spin. Its barriers differed from our DFT code's by a mean 0.004 eV (0.6% of their mean size), and by at most 0.03."], "outcome": "The top is a saddle that was converged on DFT's forces, with a negative curvature along its mode. DFT relaxations from its two sides gave the structures before and after it. Those could stop at 0.05 eV/Å, so either may be a shelf and no true minimum.", "top_above_the_reactants_eV": {"rev-vdW-DF2": 0.71, "r²SCAN+rVV10": 0.69, "optB88-vdW": 0.77, "RPBE": 0.71, "range": "0.08 eV, 11% of their mean size (0.08 eV without RPBE)"}, "top_above_the_free_molecule_eV": {"rev-vdW-DF2": -1.2, "r²SCAN+rVV10": -1.48, "optB88-vdW": -1.04, "RPBE": -0.29, "range": "1.19 eV, 119% of their mean size (0.44 eV without RPBE)", "signs": "agree"}, "reaction_energy_eV": {"rev-vdW-DF2": -0.17, "r²SCAN+rVV10": -0.24, "optB88-vdW": -0.18, "RPBE": -0.22, "range": "0.07 eV, 35% of their mean size (0.07 eV without RPBE)", "signs": "agree"}, "rates": {"about": "By transition-state theory, at kT/h over the highest in free energy of the top and the two sides, with no tunnelling, diffusion or count of equivalent paths. Where two fragments meet, a constant is per site, and is to be multiplied by both coverages. The adsorbate's atoms vibrate harmonically on a rigid slab, with imaginary modes and those under 50 cm⁻¹ raised to that, which understates the entropy of what is loosely bound.", "°C": [200, 300, 400], "forward": {"rev-vdW-DF2_zero_point_change_to_the_top_eV": -0.15, "rev-vdW-DF2_prefactor_over_the_top_at_300_°C_per_s": "1.5e+13", "log10_rate_constant_per_s": {"rev-vdW-DF2": [7.1, 8.3, 9.1], "r²SCAN+rVV10": [7.3, 8.4, 9.2], "optB88-vdW": [6.5, 7.7, 8.6], "RPBE": [7.1, 8.2, 9.0], "range": [0.8, 0.7, 0.6], "range_without_RPBE": [0.8, 0.7, 0.6]}}, "backward": {"rev-vdW-DF2_zero_point_change_to_the_top_eV": -0.01, "rev-vdW-DF2_prefactor_over_the_top_at_300_°C_per_s": "3.3e+12", "log10_rate_constant_per_s": {"rev-vdW-DF2": [3.3, 4.9, 6.0], "r²SCAN+rVV10": [2.7, 4.4, 5.6], "optB88-vdW": [2.5, 4.3, 5.5], "RPBE": [2.7, 4.4, 5.6], "range": [0.8, 0.6, 0.5], "range_without_RPBE": [0.8, 0.6, 0.5]}}, "from_the_gas": {"about": "Of an ideal gas that is trapped at every collision, and then either leaves or takes this step, on 15 sites a nm².", "collisions_per_site_and_s_at_10_Pa": [15000.0, 14000.0, 13000.0], "log10_chance_per_collision": {"rev-vdW-DF2": [0.0, 0.0, 0.0], "r²SCAN+rVV10": [0.0, 0.0, 0.0], "optB88-vdW": [0.0, 0.0, 0.0], "RPBE": [-1.3, -1.9, -2.2], "range": [1.3, 1.9, 2.2], "range_without_RPBE": [0.0, 0.0, 0.0]}}}, "in_rev-vdW-DF2": {"apart": {"CH2NH*": "C to 1 Ir; N to 2 Ir", "CHNH*": "C to 1 Ir; N to 1 Ir", "H*": "H to 1 Ir"}, "along_the_path": {"before": {"eV_against_the_top_on_the_structures_mesh": -0.7, "parting_C1–H2_Å": 1.1, "bonded": "C to 1 Ir; N to 2 Ir"}, "top": {"eV_against_the_top_on_the_structures_mesh": 0.0, "parting_C1–H2_Å": 1.3, "bonded": "C to 2 Ir; H to 1 Ir; N to 1 Ir"}, "after": {"eV_against_the_top_on_the_structures_mesh": -0.59, "parting_C1–H2_Å": 2.75, "bonded": "C to 2 Ir; H to 2 Ir; N to 1 Ir"}}, "at_the_top": {"bonds_to_the_slab_Å": {"C1–Ir(s)": [2.16, 2.29], "H2–Ir(s)": [1.75], "N4–Ir(s)": [2.0]}, "own_bonds_Å": {"C1–H2": 1.3, "C1–H3": 1.1, "C1–N4": 1.38, "N4–H5": 1.02}, "bader_charge_e": -0.23, "bader_charges_e": {"C1": 0.24, "H2": 0.01, "H3": 0.09, "N4": -0.97, "H5": 0.4}, "work_function_eV": {"clean": 5.75, "with_it": 4.98}, "d_band_centre_of_the_bonded_atoms_when_clean_eV": -2.13, "largest_move_of_a_slab_atom_Å": 0.12, "wavenumbers_cm-1": "86 181 279 330 430 498 689 835 1071 1079 1233 1312 1730 2965 3394", "structure_Å": "C1 0.00 0.00 1.79; H2 -1.25 -0.35 1.80; H3 0.31 -0.63 2.64; N4 0.08 1.37 1.94; H5 0.73 1.74 2.64; Ir(s) -1.47 -0.34 0.07; Ir(s) 1.27 -0.38 0.09; Ir(s) -0.10 2.10 0.09"}}, "notes": ["No barrier was sought between the gas and its adsorbed state."], "doubts": ["Some of these results are doubtful; see the notes after them."], "notes_on_the_results": {"doubts": ["On a rigid slab the saddle has no imaginary mode, so its lowest one is left out of the rates."]}, "run_times": ["a search for a fragment's poses with the learned potential PET-MAD (101 atoms): 220 s on 16 vCPUs (AMD EPYC).", "a search for a step's saddles with the learned potential PET-MAD (101 atoms): 1,274 s on 16 vCPUs (AMD EPYC).", "rev-vdW-DF2 search for a saddle and its ends in our DFT code, with the learned potential PET-MAD choosing the steps, 2 runs (101 atoms): 906 to 1,636 s each on 16 vCPUs (AMD EPYC).", "rev-vdW-DF2 relaxation of a slab in our DFT code (96 atoms): 58 s on 16 vCPUs (AMD EPYC).", "rev-vdW-DF2 single point on a slab in our DFT code, with a search for lower electronic states, 3 runs (96 to 101 atoms): 30 to 539 s each on 16 vCPUs (AMD EPYC).", "r²SCAN+rVV10 single point on a slab in our DFT code, with a search for lower electronic states, 2 runs (96 to 101 atoms): 206 to 336 s each on 16 vCPUs (AMD EPYC).", "optB88-vdW single point on a slab in our DFT code, with a search for lower electronic states, 2 runs (96 to 101 atoms): 52 to 98 s each on 16 vCPUs (AMD EPYC).", "RPBE single point on a slab in our DFT code, with a search for lower electronic states, 2 runs (96 to 101 atoms): 39 to 76 s each on 16 vCPUs (AMD EPYC).", "searches for saddles and their ends with a learned potential, and not DFT (101 atoms): 24 s on one shared H100.", "rev-vdW-DF2 force constants of an adsorbate by finite differences in our DFT code (101 atoms): 880 s on 16 vCPUs (AMD EPYC)."]}